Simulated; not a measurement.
{"formula": "C14H30CoN2O16", "space_group": "P-1", "property": "surface energy and band edges", "of": {"face": "(1 1 -1)", "terminations": ["H (out of CH2), with H (out of HO) at 0.59 Å, 2 H (out of CH3) at 0.76 Å, C at 0.96 Å, O (out of CO) at 1.24 Å, HN at 1.39 Å, CH3 (out of CH5O2) at 1.62 Å, CH3O2 (out of CH5O2) at 2.00 Å, HN at 2.24 Å, C (out of CO) at 2.46 Å and O at 2.57 Å beneath it as cut", "O (out of CO), with 2 H (out of CH5O2) at 0.35 Å, H2O2 (out of CH5O2) at 0.76 Å, C (out of CO) at 1.22 Å, O at 1.34 Å, CH (out of CH3) at 1.63 Å, O (out of HO) at 1.80 Å, C2H at 2.00 Å, H2O at 2.24 Å, CH (out of CH2) at 2.38 Å and O at 2.60 Å beneath it as cut"]}, "method": {"name": "r²SCAN+U+rVV10 (U = 2.3 eV on Co) on a slab", "program": "dft"}, "notes": ["The cut isn't flat, but goes round some atoms.", "The cut breaks only hydrogen bonds, 10.6 H···O (1.57 to 2.20 Å) per nm², for the two new faces together.", "The slab's two sides differ, so its energy and stress are their means, and any pair of numbers is in the order of the terminations.", "With a U, the d or f electrons at a face may have several states, and no other was sought.", "The slab is bare and stoichiometric. A learned potential (PET-OMat) chose its cut.", "The remaining notes are on the crystal's structure and ground state.", "In our tests on oxides, the gap in r²SCAN with a U missed measured ones by 0.5 eV on average, and was about as often too wide as too narrow.", "r²SCAN+U+rVV10 can choose the wrong magnetic order, or give one to a crystal that really has none."], "caution": "Some of these results are doubtful; see the notes after them.", "structure": {"cell": {"a": 6.631, "b": 8.567, "c": 9.851, "alpha": 103.53, "beta": 100.2, "gamma": 105.62}, "sites": [["N", "2i", 0.1739, 0.0521, 0.6289], ["H", "2i", -0.0082, 0.1915, 0.7241], ["H", "2i", -0.0126, 0.4636, 0.8991], ["H", "2i", 0.0806, 0.251, 0.5796], ["H", "2i", 0.1266, 0.9638, 0.6829], ["H", "2i", 0.2054, 0.2801, 0.9508], ["H", "2i", 0.2899, 0.8525, 0.0027], ["H", "2i", 0.219, 0.5483, 0.8875], ["H", "2i", 0.2714, 0.0786, 0.4425], ["H", "2i", 0.3148, 0.9056, 0.4978], ["H", "2i", 0.3524, 0.9946, 0.1574], ["H", "2i", 0.3299, 0.7651, 0.1964], ["H", "2i", 0.3264, 0.1384, 0.6897], ["H", "2i", 0.382, 0.5701, 0.4906], ["H", "2i", 0.3661, 0.6122, 0.2497], ["H", "2i", 0.3779, 0.2117, 0.0218], ["Co", "1a", 0, 0, 0], ["C", "2i", 0.0125, 0.1429, 0.6172], ["C", "2i", 0.055, 0.4152, 0.3795], ["C", "2i", 0.1249, 0.3201, 0.2576], ["C", "2i", 0.1627, 0.6235, 0.6162], ["C", "2i", 0.2008, 0.9745, 0.4839], ["C", "2i", 0.2141, 0.5396, 0.4949], ["C", "2i", 0.3452, 0.7503, 0.7392], ["O", "2i", 0.0228, 0.161, 0.2067], ["O", "2i", 0.1293, 0.451, 0.9108], ["O", "2i", 0.2318, 0.8976, 0.0828], ["O", "2i", 0.2408, 0.1752, 0.9472], ["O", "2i", 0.2772, 0.4002, 0.2171], ["O", "2i", 0.3599, 0.7311, 0.864], ["O", "2i", 0.4127, 0.7373, 0.2735], ["O", "2i", 0.4742, 0.8654, 0.7093]], "relaxed_in": "r²SCAN+U+rVV10 (U = 2.3 eV on Co)", "starting_structure": "a measured one from the Crystallography Open Database", "slab": {"atoms": 315, "thickness_A": 22.3, "surface_cell": {"a": 10.86, "b": 11.44, "gamma": 113.9}}}, "values": {"mean_surface_energy_J_per_m2": null, "ionisation_energy_eV": null, "electron_affinity_eV": null}, "ground_state": {"method": "r²SCAN+U+rVV10", "program": "dft", "energy_above_hull_meV_per_atom": 98, "magnetic_order": "ferromagnetic", "kind_of_order_is_decided_in_this_method": false}, "notes_on_the_results": {"notes": ["Those differ slightly, which adds to the error of any difference between the runs, and can by itself fail a check.", "As cut, the slab seems to have an electric field inside, from a polar cut or from charge that passes between its sides, and it wasn't relaxed. Another termination of this face needn't have one. Such a field tilts a slab's levels, and makes its energy depend on its thickness. Its electrons may also have filled other orbitals than the crystal's, which can itself give a field. So its figures are unreliable, and none is given as a value.", "The remaining notes are on the crystal's structure and ground state.", "Its volume ends 5% smaller and its cell's b ends 6% shorter than in the measured structure from which it began. The calculation leaves out thermal and zero-point expansion.", "The lowest calculated mixture of competing phases rests on the fitted energy of Co, with which that metal's compounds are usually off by 0.1 eV for each of its atoms, and seldom by over 0.3. Alloys and other metal-rich compounds of Co are left out in r²SCAN+U+rVV10, and one of them might lower the mixture.", "The magnetic order is undecided, since the lowest states are too close to rank with confidence."], "on_the_method": {"known_error": "None applies, since it gives no value."}}, "run_times": {"this_property": ["The learned potential PET-OMat, first guess at the structure, which DFT may not use (63 atoms): 27 s on 4 vCPUs (AMD EPYC).", "The learned potential PET-OMat, screening and relaxations of candidate slabs, 8 runs: from 10 s (at most 96 atoms) to 43 min (at most 200 atoms, 12 faces) on 16 vCPUs (AMD EPYC), summing to 84 min.", "r²SCAN+U+rVV10 relaxation in a fixed cell, 3 runs (spin-polarised): from 2.0 min (126 atoms, 4 k-points, cell with vacuum, 8 steps) to 3.5 min (63 atoms, 36 k-points, 11 steps) on 16 vCPUs, summing to 8.2 min.", "r²SCAN+U+rVV10 single point, 17 runs (spin-polarised): from 20 s (63 atoms, 24 k-points) to 33 min (189 atoms, 35 k-points, cell with vacuum) on 16 vCPUs, summing to 2.0 h.", "r²SCAN+U+rVV10 single point, 3 runs (spin-polarised, cell with vacuum): from 20 min (189 atoms, 45 k-points) to 51 min (315 atoms, 25 k-points) on 32 vCPUs, summing to 1.9 h.", "r²SCAN+U+rVV10 single point with band energies, 3 runs (spin-polarised): from 15 s (63 atoms, 12 k-points, bands at 1 k-point) to 5.2 min (189 atoms, 9 k-points, bands at 17 k-points, cell with vacuum) on 16 vCPUs, summing to 5.7 min.", "HSE06 single point with band energies (63 atoms, 12 k-points, bands at 4 k-points, spin-polarised): 80 s on 16 vCPUs (AMD EPYC).", "HSE06 single point (126 atoms, 4 k-points, spin-polarised, cell with vacuum): 5.1 min on 16 vCPUs (AMD EPYC).", "r²SCAN+U+rVV10 single point, with its SCF unconverged (189 atoms, 6 k-points, spin-polarised, cell with vacuum): 42 min on 16 vCPUs (AMD EPYC).", "r²SCAN+U+rVV10 single point, with its SCF unconverged, 2 runs (189 atoms, 35 k-points, spin-polarised, cell with vacuum): 1.9 to 2.5 h each on 32 vCPUs (Intel Xeon).", "r²SCAN+U+rVV10 single point (189 atoms, 6 k-points, spin-polarised, cell with vacuum): 37 min on 32 vCPUs (AMD EPYC).", "r²SCAN+U+rVV10 single point, out of memory (189 atoms, 35 k-points, spin-polarised, cell with vacuum): 25 s on 32 vCPUs (AMD EPYC).", "Together these used 294 vCPU-hours.", "These runs were for 7 cuts of its faces together."]}}